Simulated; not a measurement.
{"formula": "Zr8O3N", "space_group": "C2/m", "property": "surface energy and work function", "of": {"face": "(1 1 -1)", "terminations": ["2 Zr, with 2 O at 0.21 Å beneath it as cut", "2 Zr, with ON at 0.19 Å beneath it as cut"]}, "method": {"name": "r²SCAN on a slab", "program": "dft", "known_error": "In our r²SCAN tests, work functions were 0.2 eV too low on average and up to 0.7 (37 faces of 16 crystals), and five elements' mean surface energies within 21% of measurement; compounds' are untested."}, "notes": ["The surface stress is rough: in our test on one face of a metal, it went from 0.8 to 1.9 N/m with the mesh and the thickness.", "The cut breaks 36.0 Zr–Zr (3.16 to 3.34 Å), 7.7 Zr–O (2.32 to 2.33 Å) and 2.6 Zr–N (2.28 Å) bonds per nm², for the two new faces together.", "The slab's two sides differ, so its energy and stress are their means, and any pair of numbers is in the order of the terminations.", "The slab is bare and stoichiometric. A learned potential (PET-OMat) chose its cut and starting positions, from which r²SCAN relaxed it, with its middle held. A reconstruction may have been missed, and no other thickness was tried."], "values": {"mean_surface_energy_J_per_m2": 1.63, "work_function_eV": [3.39, 3.61], "mean_tensile_surface_stress_averaged_over_directions_N_per_m": 2.3, "outer_atoms_move_out_from_slab_middle_A": [{"Zr": -0.13}, {"Zr": -0.1}]}, "structure": {"cell": {"a": 10.375, "b": 6.577, "c": 7.695, "beta": 132.32}, "sites": [["Zr", "4i", 0.2101, 0, 0.672], ["Zr", "4i", 0.2961, 0, 0.3331], ["Zr", "8j", 0.043, 0.2539, 0.8349], ["O", "2a", 0, 0, 0], ["O", "4f", 0.25, 0.25, 0.5], ["N", "2b", 0, 0.5, 0]], "relaxed_in": "r²SCAN", "starting_structure": "a calculated one from the Alexandria database", "slab": {"atoms": 36, "thickness_A": 15.0, "surface_cell": {"a": 6.14, "b": 6.57, "gamma": 105.5}}}, "ground_state": {"method": "r²SCAN", "program": "dft", "energy_above_hull_meV_per_atom": 56, "magnetic_order": "none"}, "run_times": {"this_property": ["The learned potential PET-OMat, first guess at the structure, which DFT may not use (12 atoms): 32 s on 4 vCPUs (AMD EPYC).", "The learned potential PET-OMat, screening and relaxations of candidate slabs, 3 runs (at most 112 atoms): from 69 s (1 face) to 6.2 min (14 faces) on 16 vCPUs (AMD EPYC), summing to 8.6 min.", "r²SCAN relaxation in a fixed cell (36 atoms, 36 k-points, cell with vacuum, 6 steps): 6 s on one H100 GPU.", "r²SCAN relaxation in a fixed cell, 4 runs (cell with vacuum): from 33 s (24 atoms, 36 k-points, 8 steps) to 2.1 min (72 atoms, 18 k-points, 6 steps) on 16 vCPUs (AMD EPYC), summing to 4.9 min.", "r²SCAN single point, 7 runs: from 21 s (12 atoms, 972 k-points) to 2.6 min (72 atoms, 45 k-points, cell with vacuum) on 16 vCPUs (AMD EPYC), summing to 9.1 min.", "r²SCAN single point, 2 runs (12 atoms, 1,053 k-points): 1.8 to 3.0 min each on 4 vCPUs.", "Together these used 6.4 vCPU-hours and 6 s of an H100.", "These runs were for 5 cuts of its faces together."]}}